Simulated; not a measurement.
{"series": "Core levels after a step on amorphous Ta₂O₅ with 4.7 OH per nm²: first HfL₄ binds at O–H and loses L as HL; and in this step H₂O replaces the grafted group's L with OH, releasing HL", "what_changes": "the ligand L", "about": "These values are gathered from the members' own records, and the series may have further members that aren't given here. A pair of members is compared in the methods that have both. The methods disagree on it if two put it in opposite orders, each by more than any stated margin, and it's otherwise too close to tell if one is within that margin. Signs are counted likewise. A percentage is null where the mean size is within the margin. Agreement between methods doesn't show that they're right.", "quantities": [{"quantity": "Hf 4f7/2 binding energy from the clean face's vacuum level, in eV", "methods_and_checks": ["Plane-wave PAW DFT in VASP 6.6.1, as the difference of total energies with and without a core hole, corrected on a surface for the hole's periodic images. Each functional takes the same structure, which r²SCAN+rVV10 in our DFT code relaxed, mostly from a learned potential's proposal. Each element's binding energies are tied to one measured line, so the functionals' agreement on their size shows little, and it's their changes between members that test them. The runs have a frozen core, and on our test molecules r²SCAN's 2p shifts of Al, Si, P and S were on average 6 to 7% larger than all-electron PySCF's, by up to 0.6 eV, and some metals' were off by as large a share or more. A small shift whose initial- and final-state parts nearly cancel can be off by a larger one. A member with unlike atoms of an element gives the sort that its note names. Unless the quantity names an element, that atom can be of another element from one member to the next, as the one that binds comes first. Outside metals each face has its own zero, its vacuum level, so a change of binding energy between faces includes that of their potentials, and spectra wouldn't show it as it stands. Members can differ in their site and coverage, and their own records have the known errors."], "members": [{"member": "Cl", "note": "4f7/2 of Hf in Cl2HHfO, bonded to O and 2 Cl, and to 3 O of the surface; its own record has a doubt; its sort is unchecked against measurements", "r²SCAN": 21.7, "HSE06": 21.74, "PBEsol": 21.29}, {"member": "NEtMe", "note": "4f7/2 of Hf in C6H17HfN2O, bonded to 2 N and O, and to 2 O of the surface; its sort is unchecked against measurements", "r²SCAN": 20.44, "HSE06": 20.45, "PBEsol": 20.11}], "agreement": {"margin": 0.1, "all methods": {"on_each_member's_sign": {"agree": 2, "disagree": 0}, "on_each_pair's_order": {"agree": 1, "disagree": 0}}, "HSE06 against r²SCAN": {"on_each_member's_sign": {"agree": 2, "disagree": 0}, "on_each_pair's_order": {"agree": 1, "disagree": 0}, "mean_difference": 0.025, "mean_absolute_difference_as_percent_of_the_mean_size": 0.1, "mean_absolute_difference_in_changes_between_members_as_percent_of_their_mean_size": 2.4}, "PBEsol against r²SCAN": {"on_each_member's_sign": {"agree": 2, "disagree": 0}, "on_each_pair's_order": {"agree": 1, "disagree": 0}, "mean_difference": -0.37, "mean_absolute_difference_as_percent_of_the_mean_size": 1.8, "mean_absolute_difference_in_changes_between_members_as_percent_of_their_mean_size": 6.3}}}, {"quantity": "O 1s binding energy from the clean face's vacuum level, in eV", "methods_and_checks": ["Plane-wave PAW DFT in VASP 6.6.1, as the difference of total energies with and without a core hole, corrected on a surface for the hole's periodic images. Each functional takes the same structure, which r²SCAN+rVV10 in our DFT code relaxed, mostly from a learned potential's proposal. Each element's binding energies are tied to one measured line, so the functionals' agreement on their size shows little, and it's their changes between members that test them. The runs have a frozen core, and on our test molecules r²SCAN's 2p shifts of Al, Si, P and S were on average 6 to 7% larger than all-electron PySCF's, by up to 0.6 eV, and some metals' were off by as large a share or more. A small shift whose initial- and final-state parts nearly cancel can be off by a larger one. A member with unlike atoms of an element gives the sort that its note names. Unless the quantity names an element, that atom can be of another element from one member to the next, as the one that binds comes first. Outside metals each face has its own zero, its vacuum level, so a change of binding energy between faces includes that of their potentials, and spectra wouldn't show it as it stands. Members can differ in their site and coverage, and their own records have the known errors."], "members": [{"member": "Cl", "note": "1s of O in Cl2HHfO, bonded to H and Hf; its own record has a doubt; its sort is unchecked against measurements", "r²SCAN": 536.16, "HSE06": 536.15, "PBEsol": 536.18}, {"member": "NEtMe", "note": "1s of O in C6H17HfN2O, bonded to H and Hf; its sort is unchecked against measurements", "r²SCAN": 536.16, "HSE06": 536.14, "PBEsol": 536.2}], "agreement": {"margin": 0.1, "all methods": {"on_each_member's_sign": {"agree": 2, "disagree": 0}, "on_each_pair's_order": {"agree": 0, "disagree": 0, "too_close_to_tell": 1}}, "HSE06 against r²SCAN": {"on_each_member's_sign": {"agree": 2, "disagree": 0}, "on_each_pair's_order": {"agree": 0, "disagree": 0, "too_close_to_tell": 1}, "mean_difference": -0.015, "mean_absolute_difference_as_percent_of_the_mean_size": 0.0, "mean_absolute_difference_in_changes_between_members_as_percent_of_their_mean_size": null}, "PBEsol against r²SCAN": {"on_each_member's_sign": {"agree": 2, "disagree": 0}, "on_each_pair's_order": {"agree": 0, "disagree": 0, "too_close_to_tell": 1}, "mean_difference": 0.03, "mean_absolute_difference_as_percent_of_the_mean_size": 0.0, "mean_absolute_difference_in_changes_between_members_as_percent_of_their_mean_size": null}}}, {"quantity": "shift from the substrate's own line, of a surface atom that the species has changed, in eV", "methods_and_checks": ["Plane-wave PAW DFT in VASP 6.6.1, as the difference of total energies with and without a core hole, corrected on a surface for the hole's periodic images. Each functional takes the same structure, which r²SCAN+rVV10 in our DFT code relaxed, mostly from a learned potential's proposal. Each element's binding energies are tied to one measured line, so the functionals' agreement on their size shows little, and it's their changes between members that test them. The runs have a frozen core, and on our test molecules r²SCAN's 2p shifts of Al, Si, P and S were on average 6 to 7% larger than all-electron PySCF's, by up to 0.6 eV, and some metals' were off by as large a share or more. A small shift whose initial- and final-state parts nearly cancel can be off by a larger one. A member with unlike atoms of an element gives the sort that its note names. Unless the quantity names an element, that atom can be of another element from one member to the next, as the one that binds comes first. Outside metals each face has its own zero, its vacuum level, so a change of binding energy between faces includes that of their potentials, and spectra wouldn't show it as it stands. Members can differ in their site and coverage, and their own records have the known errors."], "members": [{"member": "Cl", "note": "1s of surface O bonded to 2 Ta, and to Hf of the species; its own record has a doubt; its sort is unchecked against measurements", "r²SCAN": 0.08, "HSE06": 0.06, "PBEsol": 0.04}, {"member": "NEtMe", "note": "1s of surface O bonded to H and Ta, and to Hf of the species; its sort is unchecked against measurements", "r²SCAN": 1.13, "HSE06": 1.09, "PBEsol": 1.0}], "agreement": {"margin": 0.1, "all methods": {"on_each_member's_sign": {"agree": 1, "disagree": 0, "too_close_to_tell": 1}, "on_each_pair's_order": {"agree": 1, "disagree": 0}}, "HSE06 against r²SCAN": {"on_each_member's_sign": {"agree": 1, "disagree": 0, "too_close_to_tell": 1}, "on_each_pair's_order": {"agree": 1, "disagree": 0}, "mean_difference": -0.03, "mean_absolute_difference_as_percent_of_the_mean_size": 5.0, "mean_absolute_difference_in_changes_between_members_as_percent_of_their_mean_size": 1.9}, "PBEsol against r²SCAN": {"on_each_member's_sign": {"agree": 1, "disagree": 0, "too_close_to_tell": 1}, "on_each_pair's_order": {"agree": 1, "disagree": 0}, "mean_difference": -0.085, "mean_absolute_difference_as_percent_of_the_mean_size": 14.0, "mean_absolute_difference_in_changes_between_members_as_percent_of_their_mean_size": 8.6}}}]}